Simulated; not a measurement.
{"formula": "Ba3CuSb2O9", "space_group": "Cc", "property": "Mössbauer parameters", "of": {"nucleus": "121Sb"}, "method": {"name": "r²SCAN", "program": "dft", "known_error": "In our tests its isomer shifts missed 16 measured ones by 0.5 mm/s on average, and its quadrupole couplings missed 83 measured ones of various elements, three of them Sb's, by 10% in the median."}, "notes": ["The parameters are for atoms at rest. Velocities are for the γ ray of 37.13 keV. They are calculated without the U, on the structure and in the magnetic order that r²SCAN+U gave. The coupling is eQVzz, for the ground level's tabulated quadrupole moment Q of −543 mb (Stone, IAEA, INDC(NDS)-0833, 2021). A site's number counts its element's sites in the structure's order.", "The hyperfine field rests on the calculated magnetic order, leaves out its orbital and dipolar parts, and isn't given as a value. At Sb in Pd₂MnSb it was 15% too large (Phys. Rev. C 13, OSTI 7362589).", "The isomer shift is against InSb, from the density at the nucleus by a straight line that is fitted to the measured shifts of 16 sites. In our tests that line put InSb itself at +0.47 mm/s, and not at zero. How well it ranks similar crystals hasn't been tested.", "Spin–orbit coupling is left out, which can move the gradients at and beside Sb. In our tests it moved some heavy elements' by next to nothing, and Bi's in Bi₂Se₃ by over half.", "The gradients are those of the magnetic state, whose order, uneven filling of the orbitals or slight distortion can give a site a gradient or an asymmetry that the structure's symmetry forbids.", "Where the asymmetry is near 1, the signs and Vzz's axis say little.", "The remaining notes are on the crystal's structure and ground state.", "In our tests on ten oxides and oxychlorides of divalent Cu, the gap in r²SCAN with a U missed measured ones by 0.4 eV on average, and was from 1.0 too narrow to 0.4 too wide.", "r²SCAN+U can choose the wrong magnetic order, or give one to a crystal that really has none.", "With a U, an order of the d orbitals can distort a crystal far more than it really does."], "caution": "The crystal's structure or ground state is in some doubt; see the notes after the results.", "values": {"sites": {"Sb1": {"isomer_shift_mm_per_s": 7.5, "quadrupole_coupling_mm_per_s": 2.36, "Vzz_1e21_V_per_m2": -5.39, "asymmetry": 0.6, "Vzz_axis": "at 29° to its shortest bond (to O)", "contact_hyperfine_field_T": null}, "Sb2": {"isomer_shift_mm_per_s": 7.38, "quadrupole_coupling_mm_per_s": -2.58, "Vzz_1e21_V_per_m2": 5.89, "asymmetry": 0.83, "Vzz_axis": "at 71° to its shortest bond (to O)", "contact_hyperfine_field_T": null}}, "mean_isomer_shift_mm_per_s": 7.44}, "structure": {"cell": {"a": 5.822, "b": 10.03, "c": 14.442, "beta": 91.73}, "sites": [["Ba", "4a", 0, 0.0036, 0], ["Ba", "4a", 0.0058, 0.3295, 0.8657], ["Ba", "4a", 0.0111, 0.3407, 0.1706], ["Cu", "4a", 0.006, 0.3374, 0.4057], ["Sb", "4a", 0.0001, 0.3251, 0.5944], ["Sb", "4a", 0.0145, 0.0079, 0.257], ["O", "4a", 0.0053, 0.1723, 0.3289], ["O", "4a", 0.0297, 0.1591, 0.6742], ["O", "4a", 0.2139, 0.2508, 0.5037], ["O", "4a", 0.2432, 0.2558, 0.0266], ["O", "4a", 0.248, 0.0728, 0.8393], ["O", "4a", 0.272, 0.4296, 0.3267], ["O", "4a", 0.2756, 0.412, 0.6633], ["O", "4a", 0.2766, 0.0868, 0.1819], ["O", "4a", 0.489, 0.0214, 0.009]], "relaxed_in": "r²SCAN+U (U = 3 eV on Cu)", "starting_structure": "a calculated one from the Materials Project"}, "ground_state": {"method": "r²SCAN+U", "program": "dft", "energy_above_hull_meV_per_atom": 0, "magnetic_order": "antiferromagnetic"}, "notes_on_the_results": {"notes": ["At Sb1 the calculation gives a contact hyperfine field of size 2.9 T.", "At Sb2 the calculation gives a contact hyperfine field of size 7.9 T.", "By Löwdin's projections, Sb1's valence shell holds 0.97 s and 1.81 p electrons, of which the p orbital along the axis of Vzz holds 0.61 electrons, and the two across it 0.60 each on average; Sb2's valence shell holds 0.96 s and 1.78 p electrons, of which the p orbital along the axis of Vzz holds 0.59 electrons, and the two across it 0.59 each on average. These counts move charge from anions to cations, so they compare only between sites with like neighbours, and to about 0.03 electron. In our tests an imbalance of under 0.2 electron followed the gradient poorly. In a few test crystals an s electron was worth about −19 mm/s of shift, and a p electron +1.", "The remaining notes are on the crystal's structure and ground state.", "The crystal's relaxation began in space group P6_3mc with 30 atoms in the primitive cell, and didn't keep that symmetry.", "The electrons with a U may settle in several states, and this is the lowest that a search found in this cell."]}, "run_times": {"this_property": ["r²SCAN single point, 3 runs (60 atoms, spin-polarised): from 1.8 min (12 k-points) to 6.3 min (48 k-points) on 16 vCPUs (AMD EPYC), summing to 14 min.", "r²SCAN single point with electric field gradients (60 atoms, 48 k-points, spin-polarised): 3.5 min on 16 vCPUs (AMD EPYC).", "Together these used 4.6 vCPU-hours."]}}